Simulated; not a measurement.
{"formula": "CrCoIrAl", "space_group": "F-43m", "property": "orbital make-up of the electronic states", "method": {"name": "r²SCAN, with Löwdin's projections of the states", "program": "our DFT code", "known_error": "In our tests on 61 crystals, our DFT code and VASP agreed within 0.05 eV on a centre and 1 point on a share nine times in ten, but another choice of orbitals often changes a share by 10 to 60% of itself, and typically moves a centre by 0.1 eV, or by 0.3 for an early metal's d and 0.7 for a metal's p."}, "notes": ["Our DFT code projects the states on free atoms' orbitals, made orthogonal by Löwdin's method, and our own script averages over energy, so counts and shares are approximate.", "A shell's centre is the mean energy of the middle 80% of its filled states, over all its element's atoms, and its marks are the means around their 10% and 90% points. Its count includes its share of the bonds, so a formally empty shell has one too.", "Energies are from the Fermi level, and states are counted down to −12 eV, or −17 for Cr 3d and Al 3p. A shell may have gaps between its marks, so its centre is a mean and needn't be a level. Weight in a distant band can pull a mark far out, and the centre too.", "Densities of states are of both spins, and are converged to about 5%, except beside narrow peaks and in dips. Those at the Fermi level are averaged over about 0.1 eV, so beside a steep edge they take in its tail.", "The rest of the states lies in shells that aren't named, such as most elements' outer s, or in no orbital, as between the atoms. Most metals' empty p shells aren't projected on, so their neighbours' counts and shares take in part of that weight.", "These states are calculated without spin–orbit coupling, which would split Ir 5d.", "The remaining notes are on the crystal's structure and ground state.", "r²SCAN puts the magnetic metals Cr, Fe and Co too low in energy beside many of their compounds, so one that has been made can seem unstable, most of all where that element is among its competing phases.", "r²SCAN can give a metal moments that are too large, or that the real one lacks, and can choose the wrong order."], "caution": "The crystal's structure or ground state is in some doubt; see the notes after the results.", "values": {"filled_shells": {"Cr 3d": {"electrons_per_atom": 5.0, "centre_eV": -2.19, "lower_mark_eV": -5.1, "upper_mark_eV": -0.5}, "Co 3d": {"electrons_per_atom": 7.9, "centre_eV": -1.94, "lower_mark_eV": -4.1, "upper_mark_eV": -0.8}, "Ir 5d": {"electrons_per_atom": 8.0, "centre_eV": -3.66, "lower_mark_eV": -5.5, "upper_mark_eV": -1.3}, "Al 3p": {"electrons_per_atom": 2.4, "centre_eV": -4.01, "lower_mark_eV": -6.9, "upper_mark_eV": -1.1}}, "states_at_the_fermi_level_per_eV_per_atom": 0.33, "mean_states_per_eV_per_atom_in_ranges_from_the_fermi_level": {"−1.5 to 0 eV": 1.1, "−0.3 to 0 eV": 0.49, "0 to 0.3 eV": 0.49, "0 to 1.5 eV": 0.41}, "shares_at_the_fermi_level_percent": {"Cr 3d": 54, "Ir 5d": 25, "Co 3d": 9, "Al 3p": 7, "the rest": 5}, "states_at_the_fermi_level_per_eV_per_atom_of_its_element": {"Cr 3d": 0.72, "Co 3d": 0.12, "Ir 5d": 0.33, "Al 3p": 0.093}}, "structure": {"cell": {"a": 5.876}, "sites": [["Cr", "4a", 0, 0, 0], ["Co", "4c", 0.25, 0.25, 0.25], ["Ir", "4d", 0.75, 0.75, 0.75], ["Al", "4b", 0.5, 0.5, 0.5]], "relaxed_in": "r²SCAN", "starting_structure": "a calculated one from the Open Quantum Materials Database"}, "ground_state": {"method": "r²SCAN", "program": "our DFT code", "energy_above_hull_meV_per_atom": 72, "magnetic_order": "ferromagnetic", "kind_of_order_is_decided_in_this_method": false}, "notes_on_the_results": {"notes": ["Within 1.5 eV of the Fermi level the density of states, per eV and atom and averaged over about 0.1 eV, is highest (2.03) at −0.80 eV. It stays above half of that from −2.38 to −0.63 eV, which reaches beyond those 1.5 eV. Within 1.5 eV of the Fermi level it is lowest (0.24) at +1.20 eV.", "The remaining notes are on the crystal's structure and ground state.", "The magnetic order is undecided, since the lowest states are too close to rank with confidence."]}, "run_times": {"this_property": ["Our DFT code, r²SCAN single point with density of states (4 atoms, 11×11×11 k-mesh, 19×19×19 k-mesh for the density of states, spin-polarised): 74 s on 4 vCPUs (Intel Xeon)."]}}